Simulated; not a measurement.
{"formula": "K4Zn2SnGe", "space_group": "Amm2", "property": "band gap", "method": {"name": "HSE06, without phonons or spin–orbit coupling, but for the values that name the coupling", "program": "dft", "known_error": "In our tests on 27 semiconductors to which it gave under 1 eV, HSE06 missed the measured gap by 0.2 eV on average."}, "notes": ["HSE06's band edges were sought on its k-mesh, at points where the ground state's bands lie at or near their edges, and where its own levels pointed to a narrower gap. So a place that symmetry doesn't fix is usually taken from those bands, and is only rough.", "The change that spin–orbit coupling makes to the gap is from HSE06 made self-consistent with it.", "Coordinates of k are in the reciprocal axes of the conventional cell."], "structure": {"cell": {"a": 6.26, "b": 10.671, "c": 7.973}, "sites": [["K", "4d", 0, 0.1641, 0], ["K", "4e", 0.5, 0.173, 0.2935], ["Zn", "4c", 0.2693, 0, 0.6645], ["Sn", "2a", 0, 0, 0.418], ["Ge", "2b", 0.5, 0, 0.9038]], "relaxed_in": "r²SCAN", "starting_structure": "a calculated one from the Open Quantum Materials Database"}, "values": {"band_gap_eV": 0.66, "gap_type": "indirect", "valence_top_at": "zone-boundary point k = (0, 1, 0)", "conduction_bottom_at": "near k = (0, 0, 0.08)", "least_direct_gap_eV": 0.99, "least_direct_gap_at": "Γ", "band_gap_with_spin_orbit_eV": 0.66, "least_direct_gap_with_spin_orbit_eV": 0.99}, "ground_state": {"method": "r²SCAN", "program": "dft", "energy_above_hull_meV_per_atom": 0, "band_gap_eV": 0.48, "band_gap_with_spin_orbit_eV": 0.48, "magnetic_order": "none"}, "run_times": {"this_property": ["HSE06 single point with band energies, 2 runs (8 atoms): 14 s (3×3×3 k-mesh, bands at 2 k-points) and 26 s (64 k-points, bands at 4 k-points) on 16 vCPUs (AMD EPYC).", "HSE06+SOC single point with band energies (8 atoms, 3×3×3 k-mesh, bands at 2 k-points): 71 s on 16 vCPUs (AMD EPYC).", "Together these used 30 vCPU-minutes."]}}